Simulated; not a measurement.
{"formula": "Ba2Rh4BiSb3", "space_group": "P-4m2", "property": "electric field gradients and quadrupole couplings", "method": {"name": "r²SCAN", "program": "dft", "known_error": "In our tests on 74 crystals, 83 quadrupole couplings of various elements lay typically 10% from the measured ones, and within 25% four times in five, though small ones can be far off."}, "notes": ["The gradients are for atoms at rest. Vzz is the tensor's principal value of largest size. A coupling is the size of eQVzz/h, for the isotope's tabulated quadrupole moment Q (Stone, IAEA, INDC(NDS)-0833, 2021, and for Bi arXiv:2503.19488). A site's number counts its element's sites in the structure's order. The gradients are calculated with harder PAW data than usual, which can change the gradients at elements other than Bi by about a tenth.", "Spin–orbit coupling is left out, which can move the gradients at and beside Bi and Sb. In our tests it moved some heavy elements' by next to nothing, and Bi's in Bi₂Se₃ by over half."], "caution": "Some of these results are doubtful; see the notes after them.", "structure": {"cell": {"a": 4.725, "c": 10.602}, "sites": [["Ba", "2g", 0, 0.5, 0.2468], ["Rh", "1a", 0, 0, 0], ["Rh", "1b", 0.5, 0.5, 0], ["Rh", "2g", 0, 0.5, 0.6274], ["Bi", "1c", 0.5, 0.5, 0.5], ["Sb", "1d", 0, 0, 0.5], ["Sb", "2g", 0, 0.5, 0.8806]], "relaxed_in": "r²SCAN", "starting_structure": "a calculated one from the Alexandria database"}, "values": {"sites": {"Ba": {"Vzz_1e21_V_per_m2": 2.12, "asymmetry": 0.39, "isotope": "137Ba", "quadrupole_coupling_size_MHz": 12.1, "highest_NQR_line_MHz": 6.2}, "Rh1": {"Vzz_1e21_V_per_m2": 1.62, "asymmetry": 0.0}, "Rh2": {"Vzz_1e21_V_per_m2": 1.94, "asymmetry": 0.0}, "Rh3": {"Vzz_1e21_V_per_m2": -3.42, "asymmetry": 0.82}, "Bi": {"Vzz_1e21_V_per_m2": -49.8, "asymmetry": 0.0, "Vzz_axis": "along c", "isotope": "209Bi", "quadrupole_coupling_size_MHz": 509, "highest_NQR_line_MHz": 84.8}, "Sb1": {"Vzz_1e21_V_per_m2": -19.1, "asymmetry": 0.0, "isotope": "121Sb", "quadrupole_coupling_size_MHz": 251, "highest_NQR_line_MHz": 75.3}, "Sb2": {"Vzz_1e21_V_per_m2": -4.23, "asymmetry": 0.04, "isotope": "121Sb", "quadrupole_coupling_size_MHz": 55.6, "highest_NQR_line_MHz": 16.7}}}, "ground_state": {"method": "r²SCAN", "program": "dft", "energy_above_hull_meV_per_atom": 40, "magnetic_order": "none"}, "notes_on_the_results": {"notes": ["By Löwdin's projections, Bi's p orbital along the axis of Vzz holds 1.20 electrons, and the two across it 0.98 each on average. These counts move charge from anions to cations, so they compare only between sites with like neighbours, and to about 0.03 electron. In our tests such counts followed large changes of a gradient, but not always those of about 10%.", "At Ba, Rh1, Rh2, Rh3, Sb1 and Sb2, a coarser mesh of k-points may change the gradient by up to a quarter, or by 0.04 × 10²¹ V/m² where it is small.", "Where the asymmetry is near 1, Vzz's sign and axis say little."]}, "run_times": {"this_property": ["r²SCAN single point with electric field gradients (10 atoms, 1,620 k-points, 800 eV cutoff): 82 s on 16 vCPUs (AMD EPYC).", "r²SCAN single point with electric field gradients (10 atoms, 768 k-points, 800 eV cutoff): 2.7 min on 4 vCPUs (AMD EPYC).", "r²SCAN single point (10 atoms, 384 k-points): 39 s on 4 vCPUs (AMD EPYC).", "Together these used 35 vCPU-minutes."]}}